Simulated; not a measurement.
{"formula": "AcBi2O4Br", "space_group": "P4/mmm", "property": "spin–orbit splittings at the band edges", "method": {"name": "r²SCAN with spin–orbit coupling", "program": "dft", "known_error": "In our tests on 11 semiconductors with no atom heavier than tellurium, r²SCAN's split-off energies were typically 5% under the measured ones (in Carrier and Wei, arXiv:cond-mat/0403409), while its gaps are usually too narrow, and its spin splittings have had only one test against measurement (Sakano et al., arXiv:1205.3005)."}, "notes": ["The bands, and so the gap, were made self-consistent with spin–orbit coupling, with no atom moved.", "The crystal has an inversion, which with time reversal keeps every level twofold, so no band's spins are split.", "The remaining notes are on the crystal's structure and ground state.", "The gap in r²SCAN is typically 20 to 30% too narrow, by our tests.", "With spin–orbit coupling a gap in r²SCAN is usually too narrow, so it needn't be nearer the real one than the gap without."], "values": {"r²SCAN_gap_without_the_coupling_eV": 1.52, "r²SCAN_gap_with_the_coupling_eV": 1.32, "valence_top_at": "R", "conduction_bottom_at": "Γ", "valence_spin_splitting_meV": 0, "valence_spin_splitting_coefficient_α_eV_Å": 0, "conduction_spin_splitting_meV": 0, "conduction_spin_splitting_coefficient_α_eV_Å": 0}, "structure": {"cell": {"a": 4.022, "c": 9.524}, "sites": [["Bi", "2g", 0, 0, 0.2777], ["Ac", "1c", 0.5, 0.5, 0], ["O", "4i", 0, 0.5, 0.1681], ["Br", "1d", 0.5, 0.5, 0.5]], "relaxed_in": "r²SCAN", "starting_structure": "a calculated one from the Alexandria database"}, "ground_state": {"method": "r²SCAN", "program": "dft", "energy_above_hull_meV_per_atom": 0, "magnetic_order": "none"}, "notes_on_the_results": {"notes": ["Without the coupling, neither edge is a threefold level that lies clear of the other bands, so no split-off energy is given."]}, "run_times": {"this_property": ["r²SCAN+SOC single point with band energies (8 atoms, 64 k-points, with a search for the band edges over many further k-points): 49 s on 16 vCPUs (Intel Xeon)."]}}